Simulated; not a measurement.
{"formula": "Li2HfF6", "space_group": "P-31m", "property": "band gap under pressure", "method": {"name": "r²SCAN, from cells of slightly less and more volume with the shape and atoms relaxed, at 0 K", "program": "dft", "known_error": "In our tests of r²SCAN on nine mostly stiff crystals without moments, the gap's dE/d ln V was on average 1.0 eV from the measured one and its dE/dP 7 meV per GPa, though a soft crystal's error per GPa can be many times that."}, "notes": ["The slopes leave out spin–orbit coupling, which can change them.", "The remaining notes are on the crystal's structure and ground state.", "The gap of a halide in r²SCAN is typically 25 to 35% too narrow, by our tests."], "caution": "Some of these results are doubtful; see the notes after them.", "structure": {"cell": {"a": 4.942, "c": 4.62}, "sites": [["Li", "2c", "1/3", "2/3", 0], ["Hf", "1b", 0, 0, 0.5], ["F", "6k", 0.3293, 0, 0.2442]], "relaxed_in": "r²SCAN", "starting_structure": "a measured one from the Crystallography Open Database"}, "values": {"gap_slope_with_pressure_meV_per_GPa": 9.0, "gap_slope_with_log_volume_eV": -0.6, "least_direct_gap_slope_with_log_volume_eV": -0.68, "hydrostatic_bulk_modulus_GPa": 66.4}, "ground_state": {"method": "r²SCAN", "program": "dft", "energy_above_hull_meV_per_atom": 0, "band_gap_eV": 8.3, "band_gap_with_spin_orbit_eV": 8.22, "magnetic_order": "none"}, "notes_on_the_results": {"notes": ["With 2% less and more volume (steps of 0.02 in ln V), and the shape and atoms relaxed, the pressure changes by +1.41 and −1.25 GPa, which is a bulk modulus of 66.4 GPa. Each 1% of volume changes a by 0.39% and c by 0.22%.", "The r²SCAN gap changes by +13 meV when squeezed and by −10 meV when stretched, so dE/d ln V is −0.60 eV and dE/dP is 9.0 meV per GPa.", "The least direct gap changes by +15 meV when squeezed and by −12 meV when stretched, so its dE/d ln V is −0.68 eV and its dE/dP is 10.2 meV per GPa.", "A slope of under 1 eV in the volume is within the method's error, so even its sign is unsure.", "The remaining notes are on the crystal's structure and ground state.", "Learned potentials relaxed some other structures of this formula and put them higher, and DFT didn't calculate them, so one may still be lower."]}, "run_times": {"this_property": ["r²SCAN relaxation in a fixed cell, 5 runs (9 atoms, 8×8×8 k-mesh): from 6 s (1 step) to 9 s (3 steps) on 16 vCPUs (AMD EPYC), summing to 39 s.", "r²SCAN single point with band energies, 3 runs (9 atoms, 5×5×5 k-mesh, bands at 49 k-points): 9 to 10 s each on 4 vCPUs (AMD EPYC), summing to 28 s.", "Together these used 12 vCPU-minutes."]}}